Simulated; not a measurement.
{"formula": "Ca3MnO4", "space_group": "C2/m", "property": "Bader charges", "method": {"name": "r²SCAN+U (U = 1.7 eV on Mn), with Bader's analysis of the density", "program": "our DFT code", "known_error": "In our tests on over 100 crystals, our DFT code's and VASP's mean charges of an element differed by 0.01 e in the median, and by about 0.3 e at most, in perchlorates, where our DFT code's match a calculation with all the electrons."}, "notes": ["A Bader charge is not an oxidation state: in a salt it's usually smaller, and in an alloy it also counts how the atoms share the space.", "Our own script averages the atoms' charges, and gives any maximum of the density on a bond between two like atoms of a non-metal or metalloid to those atoms.", "The remaining notes are on the crystal's structure and ground state.", "In our tests on oxides of divalent Mn or Ni, the gap in r²SCAN with a U was mostly too narrow, by up to 1.8 eV.", "r²SCAN+U can choose the wrong magnetic order, or give one to a crystal that really has none."], "values": {"mean_charges_e": {"Ca": 1.52, "Mn": 1.45, "O": -1.5}, "mean_basin_volumes_Å3": {"Ca": 11.3, "Mn": 10.9, "O": 14.9}}, "structure": {"cell": {"a": 11.007, "b": 3.331, "c": 5.77, "beta": 99.89}, "sites": [["Ca", "2a", 0, 0, 0], ["Ca", "4i", 0.2489, 0, 0.7458], ["Mn", "2d", 0, 0.5, 0.5], ["O", "4i", 0.1198, 0, 0.3805], ["O", "4i", 0.3754, 0, 0.131]], "relaxed_in": "r²SCAN+U (U = 1.7 eV on Mn)", "starting_structure": "a calculated one from the Materials Project"}, "ground_state": {"method": "r²SCAN+U", "program": "our DFT code", "energy_above_hull_meV_per_atom": 20, "magnetic_order": "antiferromagnetic"}, "run_times": {"this_property": ["Our DFT code, r²SCAN+U single point with Bader charges (16 atoms, 240 k-points, spin-polarised): 41 s on 16 vCPUs (AMD EPYC)."]}}